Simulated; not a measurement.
{"formula": "BiGeTe3", "space_group": "C2/m", "property": "orbital make-up of the electronic states", "method": {"name": "r²SCAN+rVV10, with Löwdin's projections of the states", "program": "our DFT code", "known_error": "In our tests on 61 crystals, our DFT code and VASP agreed within 0.05 eV on a centre and 1 point on a share nine times in ten, but another choice of orbitals often changes a share by 10 to 60% of itself, and typically moves a centre by 0.1 eV, or by 0.3 for an early metal's d and 0.7 for a metal's p."}, "notes": ["Our DFT code projects the states on free atoms' orbitals, made orthogonal by Löwdin's method, and our own script averages over energy, so counts and shares are approximate.", "A shell's centre is the mean energy of the middle 80% of its filled states, over all its element's atoms, and its marks are the means around their 10% and 90% points. Its count includes its share of the bonds, so a formally empty shell has one too.", "Energies are from the Fermi level, and states are counted down to −17 eV. A shell may have gaps between its marks, so its centre is a mean and needn't be a level. Weight in a distant band can pull a mark far out, and the centre too.", "Densities of states are of both spins, and are converged to about 5%, except beside narrow peaks and in dips. Those at the Fermi level are averaged over about 0.1 eV, so beside a steep edge they take in its tail.", "The rest of the states lies in shells that aren't named, such as most elements' outer s, or in no orbital, as between the atoms.", "These states are calculated without spin–orbit coupling, which would split Bi 6p and Te 5p."], "caution": "The crystal's structure or ground state is in some doubt; see the notes after the results.", "structure": {"cell": {"a": 24.239, "b": 4.328, "c": 6.132, "beta": 93.43}, "sites": [["Bi", "4i", 0.1145, 0, 0.1841], ["Ge", "4i", 0.3049, 0, 0.2999], ["Te", "4i", 0.1154, 0, 0.6958], ["Te", "4i", 0.2918, 0, 0.7552], ["Te", "4i", 0.4795, 0, 0.7852]], "relaxed_in": "r²SCAN+rVV10", "starting_structure": "a calculated one from the Alexandria database"}, "values": {"filled_shells": {"Bi 6s": {"electrons_per_atom": 2.0, "centre_eV": -10.99, "lower_mark_eV": -13.1, "upper_mark_eV": -4.8}, "Bi 6p": {"electrons_per_atom": 2.6, "centre_eV": null, "lower_mark_eV": null, "upper_mark_eV": -1.5}, "Ge 4s": {"electrons_per_atom": 1.9, "centre_eV": -7.14, "lower_mark_eV": -10.8, "upper_mark_eV": -1.0}, "Ge 4p": {"electrons_per_atom": 2.2, "centre_eV": null, "lower_mark_eV": null, "upper_mark_eV": -1.3}, "Te 5s": {"electrons_per_atom": 1.8, "centre_eV": -11.03, "lower_mark_eV": -12.8, "upper_mark_eV": -7.1}, "Te 5p": {"electrons_per_atom": 4.2, "centre_eV": -2.55, "lower_mark_eV": -5.8, "upper_mark_eV": -0.6}}, "states_at_the_fermi_level_per_eV_per_atom": 0.052, "mean_states_per_eV_per_atom_in_ranges_from_the_fermi_level": {"−1.5 to 0 eV": 0.63, "−0.3 to 0 eV": 0.34, "0 to 0.3 eV": 0.034, "0 to 1.5 eV": 0.22}, "shares_at_the_fermi_level_percent": {"Te 5p": 68, "Ge 4s": 12, "Bi 6p": 7, "Ge 4p": 6, "Te 5s": 2, "Bi 6s": 2, "the rest": 2}, "states_at_the_fermi_level_per_eV_per_atom_of_its_element": {"Bi 6s": 0.006, "Bi 6p": 0.019, "Ge 4s": 0.03, "Ge 4p": 0.015, "Te 5s": 0.002, "Te 5p": 0.059}}, "ground_state": {"method": "r²SCAN+rVV10", "program": "our DFT code", "energy_above_hull_meV_per_atom": 86, "magnetic_order": "none"}, "notes_on_the_results": {"notes": ["Part of Bi 6p lies far down, among the s bands, which pull its lower mark down to −9.4 eV, and can pull its centre too, which comes out at −3.81 eV, so neither is given as a value.", "Part of Ge 4p lies far down, among the s bands, which pull its lower mark down to −9.9 eV, and can pull its centre too, which comes out at −3.43 eV, so neither is given as a value.", "Within 1.5 eV of the Fermi level the density of states, per eV and atom and averaged over about 0.1 eV, is highest (0.83) at the upper end of that range. Within 1.5 eV of the Fermi level it is lowest (0.028) at +0.10 eV.", "The remaining notes are on the crystal's structure and ground state.", "The crystal lies 86 meV per atom above another structure of this formula, one built by analogy with a form of SnGeTe₃, in space group P-31m.", "The ground state's bands, in r²SCAN+rVV10, touch or overlap only slightly, and that functional can close a real gap.", "Spin–orbit coupling takes the ground state's density of states at the Fermi level from 0.05 to 0.08 per eV per atom."]}, "run_times": {"this_property": ["Our DFT code, r²SCAN+rVV10 single point with density of states (10 atoms, 245 k-points, 2,816-point k-mesh for the density of states): 91 s on 16 vCPUs (AMD EPYC)."]}}